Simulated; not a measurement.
{"formula": "HfO2", "space_group": "I4_1/amd", "property": "electronic permittivity and Born charges", "method": {"name": "HSE06 perturbation theory, with the ions held, on the structure from r²SCAN", "program": "dft", "known_error": "In our tests of HSE06 on 19 crystals without moments, the electronic permittivity was typically 2% from the measured one, and at worst 35% too low."}, "notes": ["The indices and the reflectance, at normal incidence, hold well below the gap and above the vibrations, and the polarisability is by Clausius and Mossotti's relation. A single permittivity is a mean over directions, and the single index and the reflectance follow from the mean electronic permittivity. The principal indices are listed lowest first, and the birefringence is their spread.", "Tensors have x along a and y in the plane of a and b, and a Born tensor is that of the atom at its site's listed position, with a row for each direction of the field.", "The structure's stability wasn't tested in HSE06.", "The values leave out spin–orbit coupling.", "The remaining notes are on the crystal's structure and ground state.", "The gap in r²SCAN is typically 20 to 30% too narrow, by our tests."], "structure": {"origin_choice": 2, "cell": {"a": 3.993, "c": 10.546}, "sites": [["Hf", "4a", 0, 0.75, 0.125], ["O", "8e", 0, 0.25, 0.0771]], "relaxed_in": "r²SCAN", "starting_structure": "a calculated one from the Open Quantum Materials Database"}, "values": {"electronic_permittivity": 3.65, "refractive_index": 1.91, "principal_refractive_indices": [1.901, 1.915, 1.915], "birefringence": 0.014, "reflectance_below_the_gap": 0.098, "electronic_polarisability_Å3_per_formula_unit": 4.71, "electronic_permittivity_tensor": [[3.67, 0, 0], [0, 3.67, 0], [0, 0, 3.61]], "born_charges_e": [{"site": "Hf", "mean": 5.02, "tensor": [[5.11, 0, 0], [0, 5.11, 0], [0, 0, 4.85]]}, {"site": "O", "mean": -2.51, "tensor": [[-1.06, 0, 0], [0, -4.05, 0], [0, 0, -2.43]]}]}, "measured": ["Measured on HfO2 (phase not stated): electronic permittivity 4 (from refractive index squared).", "Measured on HfO2 (phase not stated): refractive index 2.08 (at 480 nm).", "Measured on HfO2 (phase not stated): refractive index 2.122 (at 589 nm).", "Measured on HfO2 (phase not stated): refractive index 1.95 (infrared)."], "ground_state": {"method": "r²SCAN", "program": "dft", "energy_above_hull_meV_per_atom": 33, "magnetic_order": "none"}, "notes_on_the_results": {"notes": ["The remaining notes are on the crystal's structure and ground state.", "The crystal lies 33 meV per atom above another structure of this formula, a measured one (COD 1528988) in space group P2_1/c."]}, "run_times": {"this_property": ["HSE06 single point (6 atoms, 32 k-points): 5 s on 16 vCPUs (AMD EPYC).", "HSE06 DFPT permittivity and Born charges with their ground state (6 atoms, 32 k-points, 576-point k-mesh for the field's response in a reduced basis, 960-point k-mesh for the sum of the electric susceptibility, 3×3×3 k-mesh for the exact exchange in that response): 8.9 min on 32 vCPUs (Intel Xeon).", "Together these used 4.8 vCPU-hours."]}}